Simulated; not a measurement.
{"formula": "BaSc2Sb2", "space_group": "I4/mmm", "property": "optical response and colour of a metal", "method": {"name": "r²SCAN+rVV10", "program": "dft", "known_error": "In our tests on 21 metals, its reflectance near 633 nm missed the measured one by 4 percentage points in the median, but by 19 to 28 in copper, TiN and AuAl₂, and in an earlier test by 38 in VN."}, "notes": ["The spectrum is that of independent particles, without local fields or spin–orbit coupling. The free electrons' damping isn't calculated, but taken as 0.1 eV. The transitions between bands are smeared by 0.1 eV, and their lifetimes, which would smooth peaks and dips, are left out.", "A reflectance is a flat surface's at normal incidence, and the colour is that of its mirror reflection in daylight. They and ε are means over polarisations. The film is free-standing and has that mean ε, and the sunlight is AM1.5G. The sphere is far smaller than the wavelength, and a value for a range is a mean over photon energy.", "These are the figures of the magnetic order that is given, and can change much with that order. The plasma energy and colour can be far off if the moments are false.", "The lowest plasmon is taken as the first energy at which ε₁ rises through zero with an ε₂ under 2, or under 5 if that zero is sharp. The strongest peak of energy loss can lie far higher. Over 8 eV ε₁ often grazes zero, so the plasmon can be many eV wide, and another zero could have counted. Its energy hasn't been tested against measurement.", "The remaining notes are on the crystal's structure and ground state.", "r²SCAN+rVV10 can give a metal moments that are too large, or that the real one lacks, and can choose the wrong order."], "caution": "The crystal's structure or ground state is in some doubt; see the notes after the results.", "structure": {"cell": {"a": 4.631, "c": 14.446}, "sites": [["Ba", "2a", 0, 0, 0], ["Sc", "4d", 0, 0.5, 0.25], ["Sb", "4e", 0, 0, 0.3726]], "relaxed_in": "r²SCAN+rVV10", "starting_structure": "a calculated one from the Alexandria database"}, "values": {"unscreened_plasma_energy_of_free_electrons_eV": 2.44, "least_unscreened_plasma_energy_over_polarisations_eV": 2.25, "polarisation_of_plasmon_and_onset": "along c", "lowest_plasmon_eV": 12.6, "interband_onset_eV": null, "reflectance_percent": {"450 nm": 33, "550 nm": 39, "633 nm": 36, "650 nm": 35}, "permittivity_at_633_nm": {"ε1": 9.4, "ε2": 9.2}, "interband_ε2": {"0.5 eV": 9.6, "0.75 eV": 6.7, "1 eV": 3.7, "1.25 eV": 3.5, "1.5 eV": 5.0, "2 eV": 9.6, "3 eV": 8.6, "5 eV": 8.7}, "colour_CIELAB": {"L*": 68, "a*": -3, "b*": 7, "C*": 7}, "sunlight_absorbed_by_an_opaque_piece_percent": 66, "daylight_through_a_10_nm_film_percent": 42, "width_of_hyperbolic_range_eV": 0.0, "absorption_of_a_small_sphere_in_water_um2_per_um3": {"400 to 700 nm": 13, "700 to 1350 nm": 4.9}, "mean_interband_ε2_from_800_to_2500_nm": 5.2}, "ground_state": {"method": "r²SCAN+rVV10", "program": "dft", "energy_above_hull_meV_per_atom": 67, "magnetic_order": "ferromagnetic", "kind_of_order_is_decided_in_this_method": false}, "notes_on_the_results": {"notes": ["The free electrons' plasma energy is 2.44 eV (2.3 across c and 2.8 along c). The plasmon is given for light polarised along c, where the crystal conducts best. That polarisation's ε₁ first rises through zero at 0.91 eV, but with an ε₂ of 5.9 that is too damped to count as a plasmon. The lowest zero that is sharp, or has little loss, is the plasmon at 12.60 eV.", "Up to 8 eV, the mean ε₂ of the transitions between bands has local peaks of 11 at 2.1 eV and 11 at 4.1 eV. For light polarised along c, the ε₂ of the transitions between bands is already over 1 at 0.3 eV, the lowest energy that is looked at, so no onset is given. A clear window, in which it stays under 1 just above the plasmon, is looked for only where the plasmon lies under 5 eV.", "At 633 nm, by axis, ε is 9.9 + 6.4i across c and 8.6 + 15i along c. Depending on the polarisation, it reflects 32% across c and 43% along c, a contrast of 11 points.", "Between 0.5 and 5 eV, a small sphere of it in water absorbs with its most prominent peak at 0.89 eV, where its cross-section for each volume is 11 μm² per μm³ and ε is −0.48 + 6.3i for the polarisation that absorbs most. By 5 eV that cross-section has risen further, to 54. The sphere's plasmon needs ε₁ near −3.5 and a small ε₂.", "From 4.67 eV to 5.28 eV, ε₁ is negative for one polarisation and positive for another, and that is the widest of several such stretches. But to count as hyperbolic it has to be larger in size than ε₂ in both, and no such range is 0.05 eV wide. Within that stretch it comes nearest at 5.07 eV, where ε is −1.2 + 8.3i across c and 1.3 + 9.3i along c.", "The remaining notes are on the crystal's structure and ground state.", "The magnetic order is undecided, since the lowest states are too close to rank with confidence."]}, "run_times": {"this_property": ["r²SCAN+rVV10 single point with independent-particle optics (5 atoms, 576 k-points, 92 bands, k·p interpolation between the k-points, spin-polarised): 91 s on 4 vCPUs (AMD EPYC)."]}}